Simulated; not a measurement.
{"formula": "AgCoO2", "space_group": "P6_3/mmc", "property": "phonon spectrum", "method": {"name": "harmonic phonons by finite displacements in r²SCAN+U", "program": "The DFT code for the forces and phonopy 4.13 for the interpolation, with our own scripts for the force constants and sums", "known_error": "In our tests of r²SCAN on insulators without moments, the highest optical frequency at Γ, without any longitudinal shift, was typically 1.3% from the measured one (91 crystals) and the entropy at 298 K 1.2% (62), with nine in ten within about 6 and 4%, but one soft polar mode was 30% too low."}, "notes": ["The force constants are from frozen waves at 8 distinct wavevectors, on a superlattice that is at least 11 Å across.", "The LO–TO splitting is from Born charges and ε∞ found by perturbation theory with r²SCAN+U.", "The optical frequencies at Γ are without the shift of the longitudinal modes.", "The sums over the modes are given whether or not the crystal survives to each temperature, and leave out anharmonicity and thermal expansion.", "An instability between the calculated wavevectors could be missed, as could a weak one to a uniform strain.", "The Debye temperature is that of a Debye spectrum with the same mean frequency, and can lie far from the usual one, which rests on the sound waves.", "The dispersion's lines are in the reciprocal axes of the conventional cell, and run from Γ up to the wave that doubles the primitive cell. A point with * is interpolated, which is least sure for the lowest branches, and can make a real mode imaginary. At ζ = 0 the longitudinal modes have their shift for that direction.", "The remaining notes are on the crystal's structure and ground state.", "r²SCAN+U puts Cu's and Ag's filled d levels too high, so such a compound's gap is typically 0.8 to 1.5 eV too narrow, and can close."], "structure": {"cell": {"a": 2.867, "c": 24.508}, "sites": [["Ag", "2a", 0, 0, 0], ["Ag", "2c", "1/3", "2/3", 0.25], ["Co", "4f", "1/3", "2/3", 0.625], ["O", "4e", 0, 0, 0.0858], ["O", "4f", "1/3", "2/3", 0.1642]], "relaxed_in": "r²SCAN+U (U = 2.3 eV on Co)", "starting_structure": "a calculated one from the Materials Project"}, "values": {"has_imaginary_modes": false, "highest_frequency_cm-1": 711, "optical_frequencies_at_gamma_cm-1": [22, 22, 22, 22, 39, 39, 61, 61, 78, 78, 79, 79, 89, 89, 105, 105, 188, 219, 279, 279, 299, 506, 506, 510, 510, 510, 510, 515, 515, 585, 585, 589, 589, 590, 590, 593, 593, 659, 668, 668, 685, 686, 690, 705, 705], "highest_longitudinal_frequency_at_gamma_cm-1": 711, "frequencies_at_zone_boundary_cm-1": {"A": [11, 11, 11, 11, 33, 33, 33, 33, 53, 53, 68, 68, 68, 68, 86, 86, 86, 86, 154, 154, 247, 247, 300, 300, 507, 507, 507, 507, 513, 513, 513, 513, 586, 586, 586, 586, 592, 592, 592, 592, 661, 661, 678, 678, 697, 697, 709, 709], "M": [101, 102, 102, 102, 157, 157, 158, 158, 166, 166, 167, 167, 289, 290, 290, 290, 299, 301, 307, 309, 429, 429, 430, 431, 482, 487, 487, 493, 509, 520, 526, 535, 538, 544, 546, 547, 550, 551, 552, 557, 603, 604, 609, 614, 622, 640, 641, 651], "L": [101, 101, 102, 102, 158, 158, 158, 158, 166, 166, 167, 167, 289, 289, 290, 290, 300, 300, 308, 308, 429, 429, 431, 431, 484, 484, 491, 491, 513, 513, 533, 533, 540, 540, 548, 548, 549, 549, 555, 555, 604, 604, 610, 610, 630, 630, 649, 649]}, "dispersion_cm-1": {"(ζ, 0, 0)": {"ζ = 0": [0, 0, 0, 22, 22, 22, 22, 39, 39, 61, 61, 78, 78, 79, 79, 89, 93, 105, 105, 188, 219, 279, 279, 299, 506, 506, 510, 510, 510, 510, 515, 515, 585, 585, 589, 589, 590, 590, 593, 656, 659, 668, 668, 685, 686, 690, 705, 705], "ζ = 1/4": [80, 82, 82, 84, 84, 114, 114, 124, 127, 134, 134, 170, 180, 185, 185, 189, 226, 259, 259, 279, 280, 284, 284, 289, 513, 516, 516, 518, 520, 522, 522, 527, 550, 555, 556, 559, 601, 605, 610, 611, 632, 634, 637, 649, 650, 665, 665, 670], "ζ = 1/2": [101, 102, 102, 102, 157, 157, 158, 158, 166, 166, 167, 167, 289, 290, 290, 290, 299, 301, 307, 309, 429, 429, 430, 431, 482, 487, 487, 493, 509, 520, 526, 535, 538, 544, 546, 547, 550, 551, 552, 557, 603, 604, 609, 614, 622, 640, 641, 651]}, "(ζ, ζ, 0)": {"ζ = 0": [0, 0, 0, 22, 22, 22, 22, 39, 39, 61, 61, 78, 78, 79, 79, 89, 93, 105, 105, 188, 219, 279, 279, 299, 506, 506, 510, 510, 510, 510, 515, 515, 585, 585, 589, 589, 590, 590, 593, 656, 659, 668, 668, 685, 686, 690, 705, 705], "ζ = 1/3*": [142, 142, 143, 143, 144, 144, 144, 144, 161, 161, 161, 161, 295, 295, 300, 300, 389, 389, 389, 389, 390, 390, 390, 390, 467, 467, 473, 473, 541, 543, 549, 549, 552, 552, 555, 561, 565, 567, 567, 570, 583, 583, 587, 587, 610, 610, 610, 610], "ζ = 1/2": [101, 102, 102, 102, 157, 157, 158, 158, 166, 166, 167, 167, 289, 290, 290, 290, 299, 301, 307, 309, 429, 429, 430, 431, 482, 487, 487, 493, 509, 520, 526, 535, 538, 544, 546, 547, 550, 551, 552, 557, 603, 604, 609, 614, 622, 640, 641, 651]}, "(0, 0, ζ)": {"ζ = 0": [0, 0, 0, 22, 22, 22, 22, 39, 39, 61, 61, 78, 78, 79, 79, 89, 89, 105, 105, 188, 219, 279, 279, 307, 506, 506, 510, 510, 510, 510, 515, 515, 585, 585, 589, 589, 590, 590, 593, 593, 659, 668, 668, 686, 690, 705, 705, 711], "ζ = 1/4*": [5, 5, 16, 16, 27, 27, 27, 37, 37, 63, 63, 73, 73, 79, 83, 83, 89, 89, 130, 176, 230, 264, 291, 306, 506, 506, 508, 508, 512, 512, 514, 514, 585, 585, 588, 588, 591, 591, 593, 593, 659, 664, 673, 683, 693, 701, 707, 711], "ζ = 1/2": [11, 11, 11, 11, 33, 33, 33, 33, 53, 53, 68, 68, 68, 68, 86, 86, 86, 86, 154, 154, 247, 247, 300, 300, 507, 507, 507, 507, 513, 513, 513, 513, 586, 586, 586, 586, 592, 592, 592, 592, 661, 661, 678, 678, 697, 697, 709, 709]}}, "density_of_states": {"bin_width_cm-1": 40, "percent_of_modes": [0, 2, 9, 12, 5, 2, 4, 8, 2, 2, 3, 1, 10, 14, 8, 11, 6, 1]}, "mean_frequency_cm-1": 389, "mean_frequency_by_element_cm-1": {"Ag": 141, "Co": 352, "O": 533}, "debye_temperature_of_the_mean_frequency_K": 747, "widest_gap_cm-1": 36, "branch_groups": [{"branches": 24, "range_cm-1": [0, 431], "kinetic_energy_percent": {"Ag": 49, "Co": 38, "O": 12}}, {"branches": 24, "range_cm-1": [467, 711], "kinetic_energy_percent": {"O": 88, "Co": 12}}], "zero_point_energy_meV_per_atom": 72.4, "vibrational_free_energy_meV_per_atom": {"50 K": 72, "100 K": 71, "200 K": 63, "298 K": 48, "600 K": -33, "1000 K": -195}, "vibrational_entropy_J_per_K_mol_atoms": {"50 K": 1.2, "100 K": 4.5, "200 K": 11.5, "298 K": 17.9, "600 K": 32.5, "1000 K": 44.6}, "isochoric_heat_capacity_J_per_K_mol_atoms": {"50 K": 2.8, "100 K": 7.0, "200 K": 13.8, "298 K": 18.2, "600 K": 22.8, "1000 K": 24.1}, "isochoric_specific_heat_at_298_K_J_per_g_K": 0.366, "mean_on_site_force_constant_N_per_m": {"Ag": 158, "Co": 500, "O": 281}, "rms_displacement_along_one_axis_at_298_K_Å": {"Ag": 0.075, "Co": 0.054, "O": 0.066}, "rms_displacement_along_one_axis_at_0_K_Å": {"Ag": 0.036, "Co": 0.032, "O": 0.048}, "rms_displacement_by_axis_at_298_K_Å": {"Ag": {"c": 0.065, "perpendicular to c": 0.08}, "Co": {"c": 0.058, "perpendicular to c": 0.052}, "O": {"c": 0.066, "perpendicular to c": 0.066}}}, "ground_state": {"method": "r²SCAN+U", "program": "dft", "energy_above_hull_meV_per_atom": 0, "magnetic_order": "none"}, "notes_on_the_results": {"notes": ["The zone's boundary is listed only where a wave doubles the cell. The softest mode there has 52% of its kinetic energy on Ag, 31% on Co and 17% on O, and moves the atoms mostly perpendicular to c."]}, "run_times": {"this_property": ["r²SCAN+U single point (16 atoms, 288 k-points): 22 s on 4 vCPUs (AMD EPYC).", "r²SCAN+U single point, 61 runs: from 29 s (16 atoms, 288 k-points) to 4.2 min (64 atoms, 72 k-points) on 16 vCPUs (AMD EPYC), summing to 1.8 h.", "r²SCAN+U DFPT permittivity and Born charges with their ground state (16 atoms, 200 k-points, further k-points of its own for the field's response): 29 s on 16 vCPUs (AMD EPYC).", "phonopy, phonon spectrum and thermal properties from given force constants (16 atoms): 5 s on 4 vCPUs (AMD EPYC).", "phonopy, phonon density of states from given force constants (16 atoms): 3 s on 4 vCPUs (AMD EPYC).", "phonopy, phonon dispersion from given force constants (16 atoms): 3 s on 4 vCPUs (AMD EPYC).", "Together these used 29 vCPU-hours."]}}